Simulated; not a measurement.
{"step": "Rh(acac)3* → Rh(acac)2* + acac*", "abbreviations": {"acac": "acetylacetonate, C5H7O2"}, "face": "RhAl(110)", "about": "Part of a network of reactions for the thermal atomic layer deposition of RhAl on itself. The slab was cut from the crystal at rev-vdW-DF2's lattice (a = 2.990 Å), and is 6.4 Å thick, with its lowest 50% of atoms held and Al and Rh outermost. In rev-vdW-DF2 it had the lowest surface energy of 8 endings of 5 low-index faces that aren't polar, each in its smallest cell, at chemical potentials midway between those of the film's equilibria with its two neighbouring solids. In rev-vdW-DF2's tests of this slab with Cl, CO and an adatom, a finer k-mesh than the energies' moved an energy of adsorption by up to 0.04 eV (2.3%), a wider cell (where the site was the same) by 0.009 eV (0.5%), and more held layers by 0.06 eV (3.7%), where the percentages are of those energies' mean size.", "method": "Plane-wave PAW DFT in our DFT code. rev-vdW-DF2 made the structures and vibrations, from starts that learned potentials proposed, and r²SCAN+rVV10, optB88-vdW and RPBE are single points on those structures. optB88-vdW is close kin to rev-vdW-DF2, so their agreement shows little, and RPBE has no dispersion, so it binds large fragments too weakly. A star marks what is adsorbed. Each fragment is alone in its cell on a clean face, where a film that grows is crowded and rough. Energies are electronic, with no zero-point energy unless they say so. The slab is Al56Rh56, with its lowest 56 atoms held, in a cell of 1.77 nm² by 27.5 Å, with a dipole correction. Its k-mesh is 2×2 shifted for structures and 2×2 shifted for energies, which are extrapolated from a Gaussian smearing of 0.2 eV. Each energy had a search for lower electronic states. rev-vdW-DF2's also tested for a magnet, and the other methods have spin only where it found one. Wavenumbers are with the slab held still, so by the reduced mass the stretch of a bond to one of its atoms is too low, by up to about half where that atom is much the lighter. Reactants and products are each at their lowest found, and apart, from runs that aren't among those timed here. For a metal complex that any cycle doses, a whole silane, H2, O2, O3 and N2O, that is only among the forms in which it lands from the gas. Free molecules and solids were relaxed in rev-vdW-DF2 too, in cells and meshes of their own, and each method has one cutoff for them and the slab. Atoms count as bonded within 1.22 times the sum of their covalent radii plus 0.1 Å, and hollows of different stacking aren't told apart.", "search": "The learned potential PET-MAD began 32 scans, and refined the lowest. Another learned potential climbed from 32 copies of the lowest tops. A second search began from a low pose of Rh(acac)3* that DFT had relaxed. DFT tried 2 of the lowest paths, and a lower one may exist. Moves between sites and conformers are taken to be faster than the step. One calculator jumped between all these structures, which is the likely cause of any warning on its trajectory's energy.", "known_errors": ["Against 15 barriers of small molecules on Ru, Rh, Ir and NiAl, derived from measurements (three are those of functionals that match molecular beams, one of them RPBE), the mean absolute error was 0.41 eV (46% of the mean size) in rev-vdW-DF2, 0.50 (55%) in r²SCAN+rVV10, 0.35 (39%) in optB88-vdW and 0.16 (18%) in RPBE. On average rev-vdW-DF2 put the 7 from the gas 0.56 eV (77%) too low, the 5 splittings on the surface 0.29 eV (31%) too low and the 3 recombinations 0.28 eV (22%) too high. In rev-vdW-DF2, 29 differences between them of over 0.2 eV (0.87 on average) were 58% off, and 86% had the right sign. So rev-vdW-DF2 missed our pass mark (0.2 eV and 25%, with differences under 50% off and 85% right in sign). RPBE met it. Trends between faces are barely tested. No measured case had a halogen, a precursor or a large ligand, or was on Mo or a silicide.", "In all 26 whole reactions that were checked against tabulated enthalpies (of metal halides, carbonyls and RuO₄), all four methods put the way from the gaseous precursor to the film too far uphill, by a mean 1.6 to 1.9 eV a molecule (47% to 57% of the mean size). Their spread doesn't show this error, and how it's shared among the steps is unknown.", "A random 162 steps were searched again on PET-MAD alone, about three times as hard and from another seed. In rev-vdW-DF2 its top was over 0.1 eV lower (about 14% of a typical barrier) in 24, and that much higher in 11. Only 10 of the lower ones were converged saddles that lead to the products, and those were at most 0.5 eV lower.", "As a test of the program alone, VASP made r²SCAN+rVV10 single points on the same structures for 1099 steps of smaller fragments without spin. Its barriers differed from our DFT code's by a mean 0.004 eV (0.6% of their mean size), and by at most 0.03."], "outcome": "The top is a saddle that was converged on DFT's forces, with a negative curvature along its mode. DFT relaxations from its two sides gave the structures before and after it. Those could stop at 0.05 eV/Å, so either may be a shelf and no true minimum. It's the highest point of a path of several stages, not all of which DFT followed. The reactants are still whole on both sides of this saddle, so it only changes how they're bound. A further search went on from there towards the products, and its top lies 1.34 eV lower in rev-vdW-DF2.", "top_above_the_reactants_eV": {"r²SCAN+rVV10": 1.18, "optB88-vdW": 0.96, "RPBE": 0.56}, "top_above_the_free_molecule_eV": {"r²SCAN+rVV10": -0.87, "optB88-vdW": -0.64, "RPBE": 2.53, "signs": "differ, but only by RPBE's"}, "reaction_energy_eV": {"rev-vdW-DF2": -2.33, "r²SCAN+rVV10": -2.16, "optB88-vdW": -2.41, "RPBE": -1.94, "range": "0.47 eV, 21% of their mean size (0.25 eV without RPBE)", "signs": "agree"}, "rates": {"about": "By transition-state theory, at kT/h over the highest in free energy of the top and the two sides, with no tunnelling, diffusion or count of equivalent paths. Where two fragments meet, a constant is per site, and is to be multiplied by both coverages. The adsorbate's atoms vibrate harmonically on a rigid slab, with imaginary modes and those under 50 cm⁻¹ raised to that, which understates the entropy of what is loosely bound.", "°C": [200, 300, 400], "forward": {"rev-vdW-DF2_zero_point_change_to_the_top_eV": -0.05, "rev-vdW-DF2_prefactor_over_the_top_at_300_°C_per_s": "1.5e+14", "log10_rate_constant_per_s": {"rev-vdW-DF2": [2.8, 4.8, 6.3], "r²SCAN+rVV10": [2.0, 4.2, 5.8], "optB88-vdW": [4.4, 6.2, 7.4], "RPBE": [8.6, 9.7, 10.4], "range": [6.6, 5.5, 4.6], "range_without_RPBE": [2.4, 2.0, 1.6]}}, "backward": {"rev-vdW-DF2_zero_point_change_to_the_top_eV": 0.04, "rev-vdW-DF2_prefactor_over_the_top_at_300_°C_per_s": "1.6e+14", "log10_rate_constant_per_s": {"rev-vdW-DF2": [-22.9, -16.4, -11.9], "r²SCAN+rVV10": [-21.8, -15.5, -11.1], "optB88-vdW": [-22.1, -15.7, -11.3], "RPBE": [-12.8, -8.1, -4.8], "range": [10.1, 8.3, 7.1], "range_without_RPBE": [1.1, 0.9, 0.8]}}, "from_the_gas": {"about": "Of an ideal gas that is trapped at every collision, and then either leaves or takes this step, on 15 sites a nm².", "collisions_per_site_and_s_at_10_Pa": [4000.0, 3700.0, 3400.0], "log10_chance_per_collision": {"rev-vdW-DF2": [-3.1, -3.9, -4.5], "r²SCAN+rVV10": [0.0, -0.4, -1.3], "optB88-vdW": [-1.0, -2.2, -3.0], "RPBE": [-34.6, -30.0, -26.7], "range": [34.6, 29.6, 25.4], "range_without_RPBE": [3.1, 3.5, 3.2]}}}, "in_rev-vdW-DF2": {"apart": {"Rh(acac)3*": "C to 1 Rh (×5); O to 1 Al (×2); O to 1 Rh", "Rh(acac)2*": "Rh to 2 Al and 2 Rh; O to 1 Al and 1 Rh (×2); O to 1 Al (×2)", "acac*": "O to 1 Al; C to 1 Rh (×2); O to 1 Al and 1 Rh"}, "along_the_path": {"before": {"eV_against_the_top_on_the_structures_mesh": -0.58, "parting_Rh1–O43_Å": 1.99, "bonded": "C to 1 Rh (×2); O to 1 Al"}, "top": {"eV_against_the_top_on_the_structures_mesh": 0.0, "parting_Rh1–O43_Å": 2.09, "bonded": "C to 1 Rh (×2); O to 1 Al (×2)"}, "after": {"eV_against_the_top_on_the_structures_mesh": -0.65, "parting_Rh1–O43_Å": 2.17, "bonded": "Rh to 1 Al and 1 Rh; C to 1 Rh; O to 1 Al (×2)"}}, "at_the_top": {"bonds_to_the_slab_Å": {"C8–Rh(s)": [2.24], "C10–Rh(s)": [2.34], "O15–Al(s)": [1.84], "O35–Al(s)": [2.01]}, "own_bonds_Å": {"C2–C6": 1.51, "Rh1–O7": 2.08, "C6–O7": 1.27, "C6–C8": 1.45, "C8–C10": 1.44, "C10–C11": 1.52, "C10–O15": 1.38, "C16–C20": 1.5, "Rh1–O21": 2.0, "C20–O21": 1.28, "C20–C22": 1.4, "C22–C24": 1.4, "C24–C25": 1.51, "Rh1–O29": 2.0, "C24–O29": 1.28, "C30–C34": 1.49, "Rh1–O35": 2.11, "C34–O35": 1.32, "C34–C36": 1.39, "C36–C38": 1.41, "C38–C39": 1.51, "Rh1–O43": 2.09, "C38–O43": 1.27}, "bader_charge_e": -1.06, "bader_charges_e": {"Rh1": 1.19, "C2": 0.0, "C6": 0.81, "O7": -1.09, "C8": -0.11, "C10": 0.37, "C11": -0.01, "O15": -1.25, "C16": -0.01, "C20": 0.73, "O21": -1.05, "C22": -0.05, "C24": 0.73, "C25": 0.02, "O29": -1.03, "C30": -0.05, "C34": 0.65, "O35": -1.23, "C36": -0.03, "C38": 0.8, "C39": 0.02, "O43": -1.03}, "work_function_eV": {"clean": 5.02, "with_it": 3.66}, "d_band_centre_of_the_bonded_atoms_when_clean_eV": -1.62, "moment_of_the_cell_μB": 0.26, "largest_move_of_a_slab_atom_Å": 0.28, "wavenumbers_cm-1": "88i 32 41 51 53 62 67 73 80 86 103 106 109 120 130 136 148 166 168 172 185 197 204 219 228 233 249 254 262 275 281 287 298 303 318 337 381 412 417 425 452 454 515 525 529 555 581 596 620 631 635 639 661 688 764 766 786 813 887 904 921 935 936 951 971 985 995 996 999 1005 1006 1008 1010 1014 1015 1084 1181 1182 1184 1235 1237 1259 1270 1333 1335 1339 1343 1345 1349 1376 1384 1389 1398 1403 1410 1411 1420 1421 1423 1425 1430 1436 1445 1479 1490 1512 1525 1554 2470 2860 2866 2891 2934 2947 2955 2960 2988 2999 3010 3013 3018 3021 3026 3027 3043 3050 3053 3101 3103", "structure_Å": "Rh1 0.00 0.00 3.11; C2 -1.86 4.00 3.42; H3 -1.82 4.96 2.90; H4 -2.86 3.56 3.29; H5 -1.71 4.16 4.50; C6 -0.80 3.04 2.93; O7 -0.92 1.85 3.34; C8 0.33 3.59 2.23; H9 0.54 4.62 2.56; C10 1.50 2.82 1.89; C11 2.76 3.16 2.67; H12 2.62 2.77 3.69; H13 3.67 2.67 2.26; H14 2.93 4.24 2.71; O15 1.34 1.47 1.61; C16 1.60 -3.94 3.41; H17 0.61 -4.37 3.24; H18 2.25 -4.27 2.57; H19 2.04 -4.34 4.34; C20 1.54 -2.44 3.45; O21 0.48 -1.93 2.93; C22 2.61 -1.72 3.99; H23 3.48 -2.31 4.30; C24 2.66 -0.34 4.21; C25 3.93 0.28 4.74; H26 4.61 -0.48 5.16; H27 4.44 0.79 3.92; H28 3.69 1.03 5.51; O29 1.71 0.50 4.01; C30 -4.20 0.27 2.54; H31 -4.58 -0.40 1.70; H32 -4.01 1.29 2.14; H33 -5.03 0.33 3.26; C34 -2.94 -0.25 3.11; O35 -1.91 -0.35 2.28; C36 -2.92 -0.56 4.46; H37 -3.89 -0.56 4.95; C38 -1.81 -0.81 5.31; C39 -2.07 -1.33 6.70; H40 -1.89 -2.42 6.71; H41 -3.10 -1.15 7.03; H42 -1.37 -0.87 7.41; O43 -0.60 -0.61 5.02; Rh(s) 0.58 3.88 0.02; Al(s) 0.52 1.18 -0.01; Al(s) -1.85 -0.49 0.27"}}, "notes": ["Rh(acac)3* is taken as it lands from the gas, with no full bond from its Rh to the slab. A form with one may be much lower, and may be the one in which it lands on another face.", "Whatever has over nine atoms other than H is in a wider cell than the rest. Each energy is taken against its own cell's clean slab.", "In RPBE the reactant lies above the free molecule at this structure, so that method's rates here mean little."], "run_times": ["a search for a fragment's poses with the learned potential PET-MAD (155 atoms): 4,140 s on 16 vCPUs (Intel Xeon).", "a search for a step's saddles with the learned potential PET-MAD, 3 runs (155 atoms): 1,571 to 4,456 s each on 16 vCPUs (AMD EPYC).", "rev-vdW-DF2 search for a saddle and its ends in our DFT code, with the learned potential PET-MAD choosing the steps, 3 runs (155 atoms): 5,311 to 19,742 s each on 16 vCPUs (AMD EPYC, Intel Xeon).", "rev-vdW-DF2 relaxation of a slab in our DFT code (112 atoms): 67 s on 16 vCPUs (AMD EPYC).", "rev-vdW-DF2 single point on a slab in our DFT code, with a search for lower electronic states, 3 runs (112 to 155 atoms): 45 to 1,206 s each on 16 vCPUs (AMD EPYC, Intel Xeon).", "r²SCAN+rVV10 single point on a slab in our DFT code, with a search for lower electronic states, 2 runs (112 to 155 atoms): 139 to 2,220 s each on 16 vCPUs (AMD EPYC, Intel Xeon).", "optB88-vdW single point on a slab in our DFT code, with a search for lower electronic states, 2 runs (112 to 155 atoms): 38 to 1,460 s each on 16 vCPUs (AMD EPYC, Intel Xeon).", "RPBE single point on a slab in our DFT code, with a search for lower electronic states, 2 runs (112 to 155 atoms): 48 to 463 s each on 16 vCPUs (AMD EPYC).", "searches for saddles and their ends with a learned potential, and not DFT (155 atoms): 36 s on one shared H100.", "rev-vdW-DF2 force constants of an adsorbate by finite differences in our DFT code, 8 runs (155 atoms): 2,157 to 6,315 s each on 16 vCPUs (AMD EPYC, Intel Xeon)."]}